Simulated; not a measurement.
{"formula": "C6H8CdN10O4", "space_group": "C2/c", "property": "surface energy and band edges", "of": {"face": "(1 1 -1)", "termination": "NH (out of NH2), with N at 0.19 Å, CN at 0.37 Å, H (out of CONH) at 0.52 Å, N (out of ON) at 0.64 Å, NH at 0.74 Å, H (out of CNH) at 1.19 Å, C at 1.30 Å, NH at 2.41 Å, CN (out of CNH) at 2.77 Å, O (out of ON) at 3.31 Å, CON (out of CONH) at 3.43 Å, H (out of NH2) at 3.89 Å and NH at 4.04 Å beneath it as cut"}, "method": {"name": "r²SCAN+rVV10 on a slab", "program": "dft"}, "notes": ["The cut isn't flat, but goes round some atoms.", "The cut breaks 2.2 Cd–N (2.24 Å) bonds per nm², besides 4.4 H···O (1.84 to 1.85 Å) hydrogen bonds, for the two new faces together.", "The slab is bare and stoichiometric. A learned potential (PET-OMat) chose its cut and starting positions, from which r²SCAN+rVV10 relaxed it, with its middle held.", "The remaining notes are on the crystal's structure and ground state.", "The gap in r²SCAN+rVV10 is typically 20 to 30% too narrow, by our tests."], "caution": "Some of these results are doubtful; see the notes after them.", "structure": {"cell": {"a": 13.602, "b": 10.466, "c": 8.643, "beta": 106.54}, "sites": [["Cd", "4e", 0, 0.2, 0.25], ["C", "8f", 0.0915, 0.3569, 0.0759], ["C", "8f", 0.1335, 0.4167, 0.9479], ["C", "8f", 0.2283, 0.0688, 0.4085], ["O", "8f", 0.0006, 0.3145, 0.0257], ["O", "8f", 0.1446, 0.3499, 0.2196], ["N", "8f", 0.1002, 0.0487, 0.9246], ["N", "8f", 0.1257, 0.0639, 0.3678], ["N", "8f", 0.1804, 0.1112, 0.9969], ["N", "8f", 0.2137, 0.34, 0.6267], ["N", "8f", 0.2373, 0.4608, 0.0093], ["H", "8f", 0.085, 0.4963, 0.89], ["H", "8f", 0.1314, 0.3448, 0.856], ["H", "8f", 0.1367, 0.3381, 0.5746], ["H", "8f", 0.2501, 0.2612, 0.6845]], "relaxed_in": "r²SCAN+rVV10", "starting_structure": "a measured one from the Crystallography Open Database", "slab": {"atoms": 174, "thickness_A": 19.2, "surface_cell": {"a": 8.58, "b": 10.72, "gamma": 88.7}}}, "values": {"surface_energy_J_per_m2": null, "ionisation_energy_eV": null, "electron_affinity_eV": null}, "ground_state": {"method": "r²SCAN+rVV10", "program": "dft", "energy_above_hull_meV_per_atom": 219, "magnetic_order": "none"}, "notes_on_the_results": {"notes": ["More than 3.5 Å below the face, neighbouring atoms move 0.6 Å against each other as the slab relaxes, so it may no longer be a piece of this crystal. So its figures are unreliable, and none is given as a value."], "on_the_method": {"known_error": "None applies, since it gives no value."}}, "run_times": {"this_property": ["The learned potential PET-OMat, first guess at the structure, which DFT may not use (58 atoms): 22 s on 4 vCPUs (AMD EPYC).", "The learned potential PET-OMat, screening and relaxations of candidate slabs, 4 runs: from 4.9 min (at most 128 atoms, 1 face) to 22 min (at most 200 atoms, 7 faces) on 16 vCPUs, summing to 46 min.", "r²SCAN+rVV10 relaxation in a fixed cell, 7 runs (4 k-points, cell with vacuum): from 33 s (116 atoms, 12 steps) to 4.5 min (174 atoms, 15 steps) on 16 vCPUs, summing to 15 min.", "r²SCAN+rVV10 relaxation in a fixed cell (174 atoms, 4 k-points, cell with vacuum, 13 steps): 10 s on one H100 GPU.", "r²SCAN+rVV10 single point, 12 runs: from 7 s (58 atoms, 24 k-points) to 81 s (174 atoms, 9 k-points, cell with vacuum) on 16 vCPUs, summing to 8.6 min.", "r²SCAN+rVV10 single point (58 atoms, 3×3×3 k-mesh): 10 s on 4 vCPUs (AMD EPYC 9R05).", "r²SCAN+rVV10 single point (174 atoms, 9 k-points, cell with vacuum): 5 s on one H100 GPU.", "r²SCAN+rVV10 single point with band energies, 5 runs: from 6 s (58 atoms, 9 k-points, bands at 1 k-point) to 4.4 min (174 atoms, 6 k-points, bands at 17 k-points, cell with vacuum) on 16 vCPUs (Intel Xeon), summing to 12 min.", "r²SCAN+rVV10 single point with band energies (58 atoms, 12 k-points, bands at 1 k-point): 15 s on 4 vCPUs (Intel Xeon 6975P-C).", "HSE06 single point with band energies (58 atoms, 9 k-points, bands at 4 k-points): 31 s on 16 vCPUs (AMD EPYC).", "HSE06 single point, 3 runs (116 atoms, 4 k-points, cell with vacuum): 98 s to 3.6 min each on 16 vCPUs (Intel Xeon), summing to 7.8 min.", "Together these used 24 vCPU-hours and 15 s of an H100.", "These runs were for 4 cuts of its faces together."]}}